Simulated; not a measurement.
{"formula": "CoPt6Zn", "space_group": "P4/mmm", "property": "optical response and colour of a metal", "method": {"name": "r²SCAN", "program": "dft", "known_error": "In our tests on 21 metals, its reflectance near 633 nm missed the measured one by 4 percentage points in the median, but by 19 to 28 in copper, TiN and AuAl₂, and in an earlier test by 38 in VN."}, "notes": ["The spectrum is that of independent particles, without local fields or spin–orbit coupling. The free electrons' damping isn't calculated, but taken as 0.1 eV. The transitions between bands are smeared by 0.1 eV, and their lifetimes, which would smooth peaks and dips, are left out.", "A reflectance is a flat surface's at normal incidence, and the colour is that of its mirror reflection in daylight. They and ε are means over polarisations. The film is free-standing and has that mean ε, and the sunlight is AM1.5G. The sphere is far smaller than the wavelength, and a value for a range is a mean over photon energy.", "These are the figures of the magnetic order that is given, and can change much with that order. The plasma energy and colour can be far off if the moments are false.", "The lowest plasmon is taken as the first energy at which ε₁ rises through zero with an ε₂ under 2, or under 5 if that zero is sharp.", "The remaining notes are on the crystal's structure and ground state.", "r²SCAN can give a metal moments that are too large, or that the real one lacks, and can choose the wrong order."], "caution": "The crystal's structure or ground state is in some doubt; see the notes after the results.", "values": {"unscreened_plasma_energy_of_free_electrons_eV": 5.95, "least_unscreened_plasma_energy_over_polarisations_eV": 5.44, "polarisation_of_plasmon_and_onset": "across c", "lowest_plasmon_eV": null, "interband_onset_eV": null, "reflectance_percent": {"450 nm": 64, "550 nm": 68, "633 nm": 71, "650 nm": 71}, "permittivity_at_633_nm": {"ε1": -17, "ε2": 28}, "interband_ε2": {"0.5 eV": 43, "0.75 eV": 54, "1 eV": 60, "1.25 eV": 44, "1.5 eV": 43, "2 eV": 27, "3 eV": 14, "5 eV": 4.9}, "plasmonic_quality_−ε1/ε2_at_633_nm": 0.58, "colour_CIELAB": {"L*": 86, "a*": 1, "b*": 4, "C*": 4}, "sunlight_absorbed_by_an_opaque_piece_percent": 29, "daylight_through_a_10_nm_film_percent": 17, "width_of_hyperbolic_range_eV": 0.0, "absorption_of_a_small_sphere_in_water_um2_per_um3": {"400 to 700 nm": 12, "700 to 1350 nm": 2.9}, "mean_interband_ε2_from_800_to_2500_nm": 49}, "structure": {"cell": {"a": 3.878, "c": 7.775}, "sites": [["Co", "1a", 0, 0, 0], ["Pt", "1c", 0.5, 0.5, 0], ["Pt", "1d", 0.5, 0.5, 0.5], ["Pt", "4i", 0, 0.5, 0.2468], ["Zn", "1b", 0, 0, 0.5]], "relaxed_in": "r²SCAN", "starting_structure": "a calculated one from the Alexandria database"}, "ground_state": {"method": "r²SCAN", "program": "dft", "energy_above_hull_meV_per_atom": 0, "magnetic_order": "ferromagnetic", "kind_of_order_is_decided_in_this_method": false}, "notes_on_the_results": {"notes": ["The free electrons' plasma energy is 5.95 eV (6.2 across c and 5.4 along c). The plasmon is given for light polarised across c, where the crystal conducts best. That polarisation's ε₁ first rises through zero at 5.83 eV, but with an ε₂ of 4.3 that is too damped to count as a plasmon. With such a loss a zero counts only if its width is under a fifth of its energy, and this one's width is 1.97 eV. That polarisation has no plasmon up to 24 eV.", "Up to 8 eV, the mean ε₂ of the transitions between bands has local peaks of 61 at 0.9 eV and 5.4 at 6.3 eV. For light polarised across c, the ε₂ of the transitions between bands is already over 1 at 0.3 eV, the lowest energy that is looked at, so no onset is given.", "The absorption of a small sphere of it in water has no strong, clear peak between 0.5 and 5 eV, but rises to 105 μm² per μm³ by 5 eV. The sphere's plasmon needs ε₁ near −3.5 and a small ε₂.", "From 5.83 eV to 6.02 eV, ε₁ is negative for one polarisation and positive for another, and that is the widest of several such stretches. But to count as hyperbolic it has to be larger in size than ε₂ in both, and no such range is 0.05 eV wide. Within that stretch it comes nearest at 5.89 eV, where ε is 0.26 + 4.4i across c and −0.24 + 4.5i along c.", "The remaining notes are on the crystal's structure and ground state.", "The magnetic order is undecided, since the lowest states are too close to rank with confidence."]}, "run_times": {"this_property": ["r²SCAN single point with independent-particle optics (8 atoms, 784 k-points, 196-point k-mesh for the optics, 144 bands, k·p interpolation between the k-points, spin-polarised): 5.6 min on 4 vCPUs (Intel Xeon)."]}}